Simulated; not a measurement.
{"formula": "LiPt2", "space_group": "Fd-3m", "property": "orbital make-up of the electronic states", "method": {"name": "r²SCAN, with Löwdin's projections of the states", "program": "our DFT code", "known_error": "In our tests on 61 crystals, our DFT code and VASP agreed within 0.05 eV on a centre and 1 point on a share nine times in ten, but another choice of orbitals often changes a share by 10 to 60% of itself, and typically moves a centre by 0.1 eV, or by 0.3 for an early metal's d and 0.7 for a metal's p."}, "notes": ["Our DFT code projects the states on free atoms' orbitals, made orthogonal by Löwdin's method, and our own script averages over energy, so counts and shares are approximate.", "A shell's centre is the mean energy of the middle 80% of its filled states, over all its element's atoms, and its marks are the means around their 10% and 90% points. Its count includes its share of the bonds, so a formally empty shell has one too.", "Energies are from the Fermi level, and states are counted down to −12 eV. A shell may have gaps between its marks, so its centre is a mean and needn't be a level. Weight in a distant band can pull a mark far out, and the centre too.", "Densities of states are of both spins, and are converged to about 5%, except beside narrow peaks and in dips. Those at the Fermi level are averaged over about 0.1 eV, so beside a steep edge they take in its tail.", "The rest of the states lies in shells that aren't named, such as most elements' outer s, or in no orbital, as between the atoms. Most metals' empty p shells aren't projected on, so their neighbours' counts and shares take in part of that weight.", "These states are calculated without spin–orbit coupling, which would split Pt 5d."], "values": {"filled_shells": {"Pt 5d": {"electrons_per_atom": 9.0, "centre_eV": -3.05, "lower_mark_eV": -5.5, "upper_mark_eV": -0.9}}, "states_at_the_fermi_level_per_eV_per_atom": 0.35, "mean_states_per_eV_per_atom_in_ranges_from_the_fermi_level": {"−1.5 to 0 eV": 1.08, "−0.3 to 0 eV": 0.35, "0 to 0.3 eV": 0.32, "0 to 1.5 eV": 0.36}, "shares_at_the_fermi_level_percent": {"Pt 5d": 84, "the rest": 16}, "states_at_the_fermi_level_per_eV_per_atom_of_its_element": {"Pt 5d": 0.44}}, "structure": {"origin_choice": 2, "cell": {"a": 7.378}, "sites": [["Li", "8a", 0.125, 0.125, 0.125], ["Pt", "16d", 0.5, 0.5, 0.5]], "relaxed_in": "r²SCAN", "starting_structure": "a calculated one from the Materials Project"}, "ground_state": {"method": "r²SCAN", "program": "our DFT code", "energy_above_hull_meV_per_atom": 74, "magnetic_order": "none"}, "notes_on_the_results": {"notes": ["Within 1.5 eV of the Fermi level the density of states, per eV and atom and averaged over about 0.1 eV, is highest (2.66) at −1.15 eV. It stays above half of that from −1.38 to −0.98 eV. Within 1.5 eV of the Fermi level it is lowest (0.27) at +0.45 eV."]}, "run_times": {"this_property": ["Our DFT code, r²SCAN single point with density of states (6 atoms, 8×8×8 k-mesh, 16×16×16 k-mesh for the density of states): 13 s on 4 vCPUs (AMD EPYC)."]}}